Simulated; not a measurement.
{"formula": "Sc4Ir3Al16", "space_group": "P4/mmm", "property": "Bader charges", "method": {"name": "r²SCAN, with Bader's analysis of the density", "program": "our DFT code", "known_error": "In our tests on over 100 crystals, our DFT code's and VASP's mean charges of an element differed by 0.01 e in the median, and by about 0.3 e at most, in perchlorates, where our DFT code's match a calculation with all the electrons."}, "notes": ["Sites are numbered by element in the order of the structure's list, and are given only where an element's atoms differ by 0.05 e or more.", "A Bader charge is not an oxidation state: in a salt it's usually smaller, and in an alloy it also counts how the atoms share the space.", "Our own script averages the atoms' charges, and gives any maximum of the density on a bond between two like atoms of a non-metal or metalloid to those atoms.", "Electrons between the atoms, as in an electride, count as an atom's unless the density has a maximum there.", "The values leave out spin–orbit coupling."], "values": {"mean_charges_e": {"Sc": 1.4, "Ir": -4.92, "Al": 0.57}, "charges_of_unlike_sites_e": {"Ir1": -4.5, "Ir2": -5.12, "Al1": 0.03, "Al2": -0.49, "Al3": 0.23, "Al4": 1.14}, "mean_basin_volumes_Å3": {"Sc": 12.0, "Ir": 39.9, "Al": 14.2}}, "structure": {"cell": {"a": 6.005, "c": 10.968}, "sites": [["Sc", "4i", 0, 0.5, 0.1912], ["Ir", "1a", 0, 0, 0], ["Ir", "2e", 0, 0.5, 0.5], ["Al", "2g", 0, 0, 0.2191], ["Al", "2h", 0.5, 0.5, 0.1935], ["Al", "4j", 0.2831, 0.2831, 0], ["Al", "8r", 0.2502, 0.2502, 0.3773]], "relaxed_in": "r²SCAN", "starting_structure": "a calculated one from the Alexandria database"}, "ground_state": {"method": "r²SCAN", "program": "our DFT code", "energy_above_hull_meV_per_atom": 53, "magnetic_order": "none"}, "run_times": {"this_property": ["Our DFT code, r²SCAN single point with Bader charges (23 atoms, 216 k-points): 21 s on 16 vCPUs (AMD EPYC)."]}}